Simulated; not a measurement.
{"formula": "CeCl3F", "space_group": "C2/m", "property": "electric field gradients and quadrupole couplings", "method": {"name": "r²SCAN+rVV10", "program": "dft", "known_error": "In our tests on 74 crystals, 83 quadrupole couplings of various elements lay typically 10% from the measured ones, and within 25% four times in five, though small ones can be far off."}, "notes": ["The gradients are for atoms at rest. Vzz is the tensor's principal value of largest size. A coupling is the size of eQVzz/h, for the isotope's tabulated quadrupole moment Q (Stone, IAEA, INDC(NDS)-0833, 2021). A site's number counts its element's sites in the structure's order.", "Spin–orbit coupling is left out, which can move the gradients at and beside Ce. In our tests it moved some heavy elements' by next to nothing, and Bi's in Bi₂Se₃ by over half."], "caution": "Some of these results are doubtful; see the notes after them.", "values": {"sites": {"Ce": {"Vzz_1e21_V_per_m2": -11.8, "asymmetry": 0.75}, "Cl1": {"Vzz_1e21_V_per_m2": -4.7, "asymmetry": 0.74, "Vzz_axis": "along b", "isotope": "35Cl", "quadrupole_coupling_size_MHz": 9.29, "highest_NQR_line_MHz": 5.05}, "Cl2": {"Vzz_1e21_V_per_m2": 4.75, "asymmetry": 0.83, "Vzz_axis": "at 33° to its shortest bond (to Ce)", "isotope": "35Cl", "quadrupole_coupling_size_MHz": 9.39, "highest_NQR_line_MHz": 5.2}, "F": {"Vzz_1e21_V_per_m2": 3.82, "asymmetry": 0.23}}}, "structure": {"cell": {"a": 10.413, "b": 8.339, "c": 7.612, "beta": 135.97}, "sites": [["Ce", "4i", 0.1234, 0, 0.393], ["Cl", "4i", 0.2079, 0, 0.138], ["Cl", "8j", 0.0448, 0.3106, 0.2748], ["F", "4i", 0.158, 0, 0.7112]], "relaxed_in": "r²SCAN+rVV10", "starting_structure": "a calculated one from the Alexandria database"}, "ground_state": {"method": "r²SCAN+rVV10", "program": "dft", "energy_above_hull_meV_per_atom": 35, "magnetic_order": "none"}, "notes_on_the_results": {"notes": ["By Löwdin's projections, Cl1's p orbital along the axis of Vzz holds 1.83 electrons, and the two across it 1.72 each on average; Cl2's p orbital along the axis of Vzz holds 1.70 electrons, and the two across it 1.80 each on average. These counts move charge from anions to cations, so they compare only between sites with like neighbours, and to about 0.03 electron. In our tests an imbalance of under 0.2 electron followed the gradient poorly.", "Where the asymmetry is near 1, Vzz's sign and axis say little.", "The remaining notes are on the crystal's structure and ground state.", "The crystal's relaxation moved far from the starting structure.", "The crystal's strongest bonds, judged by their lengths, formed layers before its relaxation, and now form a three-dimensional network.", "At its size, the gap in r²SCAN+rVV10 is typically 20 to 40% too narrow, by our tests, and can be under half the real one."]}, "run_times": {"this_property": ["r²SCAN+rVV10 single point with electric field gradients (10 atoms, 180 k-points): 32 s on 16 vCPUs (Intel Xeon).", "r²SCAN+rVV10 single point (10 atoms, 180 k-points): 24 s on 16 vCPUs (Intel Xeon).", "Together these used 15 vCPU-minutes."]}}